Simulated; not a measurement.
{"formula": "Ag5BiS4", "space_group": "Immm", "property": "Bader charges", "method": {"name": "r²SCAN, with Bader's analysis of the density", "program": "our DFT code", "known_error": "In our tests on over 100 crystals, our DFT code's and VASP's mean charges of an element differed by 0.01 e in the median, and by about 0.3 e at most, in perchlorates, where our DFT code's match a calculation with all the electrons."}, "notes": ["Sites are numbered by element in the order of the structure's list, and are given only where an element's atoms differ by 0.05 e or more.", "A Bader charge is not an oxidation state: in a salt it's usually smaller, and in an alloy it also counts how the atoms share the space.", "Our own script averages the atoms' charges, and gives any maximum of the density on a bond between two like atoms of a non-metal or metalloid to those atoms.", "The values leave out spin–orbit coupling.", "The remaining notes are on the crystal's structure and ground state.", "The ground state's two gaps alone don't show whether spin–orbit coupling has inverted the bands.", "r²SCAN puts Cu's and Ag's filled d levels too high, so such a compound's gap is typically 0.6 to 1.1 eV too narrow, and can close.", "With spin–orbit coupling a gap in r²SCAN is usually too narrow, unless the bands are inverted, so it needn't be nearer the real one than the gap without."], "caution": "The crystal's structure or ground state is in some doubt; see the notes after the results.", "values": {"mean_charges_e": {"Ag": 0.41, "Bi": 1.38, "S": -0.85}, "charges_of_unlike_sites_e": {"Ag1": 0.46, "Ag2": 0.39}, "mean_basin_volumes_Å3": {"Ag": 21.0, "Bi": 21.1, "S": 22.5}}, "structure": {"cell": {"a": 4.027, "b": 7.499, "c": 14.304}, "sites": [["Ag", "2a", 0, 0, 0], ["Ag", "8l", 0, 0.2548, 0.3201], ["Bi", "2d", 0.5, 0, 0.5], ["S", "4h", 0, 0.2678, 0.5], ["S", "4j", 0.5, 0, 0.3027]], "relaxed_in": "r²SCAN", "starting_structure": "a calculated one from the Alexandria database"}, "ground_state": {"method": "r²SCAN", "program": "our DFT code", "energy_above_hull_meV_per_atom": 71, "magnetic_order": "none"}, "notes_on_the_results": {"notes": ["The remaining notes are on the crystal's structure and ground state.", "Another structure of this formula, one built by analogy in space group Cmc2_1, lies 52 meV per atom below the crystal."]}, "run_times": {"this_property": ["Our DFT code, r²SCAN single point with Bader charges (10 atoms, 192 k-points): 22 s on 4 vCPUs (AMD EPYC)."]}}